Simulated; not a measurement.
{"formula": "LiBa2AlS4", "space_group": "P2_1/m", "property": "Bader charges", "method": {"name": "r²SCAN+rVV10, with Bader's analysis of the density", "program": "our DFT code", "known_error": "In our tests on over 100 crystals, our DFT code's and VASP's mean charges of an element differed by 0.01 e in the median, and by about 0.3 e at most, in perchlorates, where our DFT code's match a calculation with all the electrons."}, "notes": ["A Bader charge is not an oxidation state: in a salt it's usually smaller, and in an alloy it also counts how the atoms share the space.", "Our own script averages the atoms' charges, and gives any maximum of the density on a bond between two like atoms of a non-metal or metalloid to those atoms.", "The remaining notes are on the crystal's structure and ground state.", "The gap in r²SCAN+rVV10 is typically 20 to 30% too narrow, by our tests."], "values": {"mean_charges_e": {"Li": 0.88, "Ba": 1.5, "Al": 2.35, "S": -1.56}, "mean_basin_volumes_Å3": {"Li": 3.6, "Ba": 26.4, "Al": 5.1, "S": 33.8}}, "structure": {"cell": {"a": 7.207, "b": 6.938, "c": 8.212, "beta": 106.55}, "sites": [["Li", "2e", 0.2179, 0.25, 0.3054], ["Ba", "2e", 0.741, 0.25, 0.4355], ["Ba", "2e", 0.7604, 0.25, 0.9406], ["Al", "2e", 0.2203, 0.25, 0.8028], ["S", "2e", 0.3911, 0.25, 0.0807], ["S", "2e", 0.3998, 0.25, 0.6157], ["S", "4f", 0.0128, 0.0027, 0.7465]], "relaxed_in": "r²SCAN+rVV10", "starting_structure": "a calculated one from the Open Quantum Materials Database"}, "ground_state": {"method": "r²SCAN+rVV10", "program": "our DFT code", "energy_above_hull_meV_per_atom": 0, "magnetic_order": "none"}, "run_times": {"this_property": ["Our DFT code, r²SCAN+rVV10 single point with Bader charges (16 atoms, 96 k-points): 11 s on 16 vCPUs (AMD EPYC)."]}}